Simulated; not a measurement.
{"formula": "Mn3AuN", "space_group": "Pm-3m", "property": "magnetic ground state among collinear orders", "method": {"name": "r²SCAN", "program": "dft", "known_error": "On metals of V to Ni other than oxides and halides in our tests, it told rightly whether a magnet has a net moment or is an antiferromagnet in 82 of 96, made strong magnets' net moments 14% too large on average, and gave moments to 13 of 22 that have no magnetic order."}, "notes": ["The moments are spins alone, and a site's is that within a sphere whose radius is about 0.4 of its atom's shortest bond.", "The values with spin–orbit coupling rest on a further run, with no atom moved and the spins started along c. All the others leave it out.", "Moments that are too large can reverse the polarisation's sign, as they do in iron.", "In our tests r²SCAN made most magnetic metals' net moments too large, a few by over half. A weak moment can be several times too large, and even a large one may not be real.", "r²SCAN's large moments on Mn made several metals' volumes over 5% too large in our tests."], "caution": "Some of these results are doubtful; see the notes after them.", "structure": {"cell": {"a": 4.017}, "sites": [["Mn", "3c", 0, 0.5, 0.5], ["Au", "1a", 0, 0, 0], ["N", "1b", 0.5, 0.5, 0.5]], "relaxed_in": "r²SCAN", "starting_structure": "a calculated one from the Materials Cloud three-dimensional crystals database, as copied in the data set Massive Atomic Diversity"}, "values": {"magnetic_order": "ferromagnetic", "kind_of_order_is_decided_in_this_method": false, "net_moment_μB_per_formula_unit": 10.98, "magnetisation_T": 1.98, "site_moments_μB": {"Mn": 3.29, "Au": 0.09, "N": -0.07}, "spin_polarisation_at_fermi_level_percent": -19, "with_spin_orbit": {"sizes_of_spin_moments_μB": {"Mn": 3.31}, "net_spin_moment_μB_per_formula_unit": 11.07}, "without_it_on_the_same_k_points": {"sizes_of_spin_moments_μB": {"Mn": 3.31}, "net_spin_moment_μB_per_formula_unit": 11.07}, "list_of_orders": [{"order": "parallel spins", "energy_meV_per_magnetic_atom": 0}, {"order": "spins opposed in 2/3 of the Mn–Mn pairs at 2.84 Å and 1/3 of the bridged Mn–Mn pairs at 4.02 Å", "energy_meV_per_magnetic_atom": 6.7}, {"order": "spins opposed in 1/3 of the Mn–Mn pairs at 2.84 Å and 1/3 of the bridged Mn–Mn pairs at 4.02 Å", "energy_meV_per_magnetic_atom": 18.3}, {"order": "spins opposed in half of the Mn–Mn pairs at 2.84 Å and all of the bridged Mn–Mn pairs at 4.02 Å", "energy_meV_per_magnetic_atom": 118}]}, "ground_state": {"method": "r²SCAN", "program": "dft", "energy_above_hull_meV_per_atom": 0}, "notes_on_the_results": {"notes": ["By their coarse meshes of k-points, the list's energies can be several meV off.", "The polarisation is averaged over about 0.1 eV, and is negative since it favours the minority spin.", "The magnetic order is undecided, since the lowest states are too close to rank with confidence. One of them has opposed spins and no net moment, and the values are for another. The pairs that N bridges at over 140° are Mn–N–Mn at 4.02 Å (180°).", "This is the lowest state found from five collinear starts. The list's distances and energies, per Mn, are from rougher runs with fewer k-points, on the structure relaxed from parallel spins. With the two compared states relaxed and with the full k-points, the best other state lies 1.9 meV per Mn higher. The list leaves out further states, from +18.4 up."]}}